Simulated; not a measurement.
{"formula": "K3NbS4", "space_group": "Pnma", "property": "surface energy and band edges", "of": {"face": "(0 0 1)", "termination": "S, with 2 K at 0.42 Å beneath it as cut"}, "method": {"name": "r²SCAN+rVV10 on a slab, with HSE06 for the band edges that are marked so", "program": "dft", "known_error": "In our tests on ten faces, ionisation energies were on average 0.4 eV off in HSE06 and 0.8 in r²SCAN, and up to 1.1 and 1.7 too low (MgO), and seven faces' affinities 0.3 and 0.4 eV off on average, and up to 0.9 and 1.2; the surface energy is untested."}, "notes": ["The cut isn't flat, but goes round some atoms.", "The cut breaks 16.3 K–S (3.10 to 3.39 Å) bonds per nm², for the two new faces together.", "The slab is bare and stoichiometric. A learned potential (PET-OMat) chose its cut and starting positions, from which r²SCAN+rVV10 relaxed it, with its middle held. A reconstruction may have been missed.", "The remaining notes are on the crystal's structure and ground state.", "The gap in r²SCAN+rVV10 is typically 20 to 30% too narrow, by our tests."], "values": {"surface_energy_J_per_m2": 0.32, "ionisation_energy_eV": 4.78, "electron_affinity_eV": 2.1, "ionisation_energy_hse06_eV": 5.13, "electron_affinity_hse06_eV": 1.82, "gap_at_face_eV": 2.68, "tensile_surface_stress_averaged_over_directions_N_per_m": 0.3, "outer_atoms_move_out_from_slab_middle_A": {"S": 0.08}}, "structure": {"cell": {"a": 9.24, "b": 10.614, "c": 9.349}, "sites": [["K", "4c", 0.1346, 0.25, 0.0827], ["K", "8d", 0.0564, 0.5443, 0.289], ["Nb", "4c", 0.2138, 0.25, 0.5139], ["S", "4c", 0.1916, 0.25, 0.7561], ["S", "4c", 0.4879, 0.25, 0.0852], ["S", "8d", 0.1661, 0.5726, 0.9479]], "relaxed_in": "r²SCAN+rVV10", "starting_structure": "a calculated one from the Materials Project", "slab": {"atoms": 96, "thickness_A": 28.0, "surface_cell": {"a": 9.24, "b": 10.61, "gamma": 90.0}}}, "ground_state": {"method": "r²SCAN+rVV10", "program": "dft", "energy_above_hull_meV_per_atom": 0, "magnetic_order": "none"}, "notes_on_the_results": {"notes": ["Another cut of this face gives 0.38 J/m².", "Another cut of this face gives 0.43 J/m²."]}, "run_times": {"this_property": ["The learned potential PET-OMat, first guess at the structure, which DFT may not use (32 atoms): 14 s on 4 vCPUs (AMD EPYC).", "The learned potential PET-OMat, screening and relaxations of candidate slabs, 3 runs (at most 128 atoms): from 51 s (1 face) to 12 min (14 faces) on 16 vCPUs (AMD EPYC), summing to 15 min.", "r²SCAN+rVV10 relaxation in a fixed cell, 12 runs (4 k-points, cell with vacuum): from 36 s (32 atoms, 6 steps) to 2.0 min (96 atoms, 6 steps) on 16 vCPUs (Intel Xeon), summing to 16 min.", "r²SCAN+rVV10 single point, 21 runs: from 14 s (32 atoms, 18 k-points) to 2.2 min (96 atoms, 6 k-points, cell with vacuum) on 16 vCPUs, summing to 15 min.", "r²SCAN+rVV10 single point with band energies, 7 runs: from 12 s (32 atoms, 3×3×3 k-mesh, bands at 1 k-point) to 2.9 min (96 atoms, 6 k-points, bands at 12 k-points, cell with vacuum) on 16 vCPUs (Intel Xeon), summing to 12 min.", "r²SCAN+rVV10 single point with band energies (32 atoms, 8 k-points, bands at 1 k-point): 20 s on 4 vCPUs (Intel Xeon).", "HSE06 single point (32 atoms, 8 k-points): 25 s on 32 vCPUs (Intel Xeon).", "HSE06 single point, 6 runs (cell with vacuum): from 64 s (32 atoms, 4 k-points) to 4.8 min (64 atoms, 4 k-points) on 16 vCPUs (Intel Xeon), summing to 18 min.", "Together these used 20 vCPU-hours.", "These runs were for 6 cuts of its faces together."]}}